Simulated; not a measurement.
{"formula": "MgPtSi", "space_group": "Pnma", "property": "Bader charges", "method": {"name": "r²SCAN, with Bader's analysis of the density", "program": "our DFT code", "known_error": "In our tests on over 100 crystals, our DFT code's and VASP's mean charges of an element differed by 0.01 e in the median, and by about 0.3 e at most, in perchlorates, where our DFT code's match a calculation with all the electrons."}, "notes": ["A Bader charge is not an oxidation state: in a salt it's usually smaller, and in an alloy it also counts how the atoms share the space.", "Our own script averages the atoms' charges, and gives any maximum of the density on a bond between two like atoms of a non-metal or metalloid to those atoms.", "Electrons between the atoms, as in an electride, count as an atom's unless the density has a maximum there.", "The values leave out spin–orbit coupling.", "The remaining notes are on the crystal's structure and ground state.", "A crystal with this formula and space group has been made, but this one began from another, predicted structure, and needn't have the same arrangement of atoms."], "structure": {"cell": {"a": 6.422, "b": 4.005, "c": 7.459}, "sites": [["Mg", "4c", 0.0275, 0.25, 0.167], ["Pt", "4c", 0.2868, 0.25, 0.8648], ["Si", "4c", 0.1573, 0.25, 0.5554]], "relaxed_in": "r²SCAN", "starting_structure": "a calculated one from the Alexandria database"}, "values": {"mean_charges_e": {"Mg": 1.64, "Pt": -2.3, "Si": 0.66}, "mean_basin_volumes_Å3": {"Mg": 5.7, "Pt": 28.4, "Si": 13.9}}, "ground_state": {"method": "r²SCAN", "program": "our DFT code", "energy_above_hull_meV_per_atom": 5, "magnetic_order": "none"}, "run_times": {"this_property": ["Our DFT code, r²SCAN single point with Bader charges (12 atoms, 450 k-points): 38 s on 4 vCPUs (AMD EPYC)."]}}